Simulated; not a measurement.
{"formula": "AgAuBi", "space_group": "F-43m", "property": "Bader charges", "method": {"name": "r²SCAN, with Bader's analysis of the density", "program": "our DFT code", "known_error": "In our tests on over 100 crystals, our DFT code's and VASP's mean charges of an element differed by 0.01 e in the median, and by about 0.3 e at most, in perchlorates, where our DFT code's match a calculation with all the electrons."}, "notes": ["A Bader charge is not an oxidation state: in a salt it's usually smaller, and in an alloy it also counts how the atoms share the space.", "Our own script averages the atoms' charges, and gives any maximum of the density on a bond between two like atoms of a non-metal or metalloid to those atoms.", "Electrons between the atoms, as in an electride, count as an atom's unless the density has a maximum there.", "The values leave out spin–orbit coupling."], "values": {"mean_charges_e": {"Ag": 0.12, "Au": -0.62, "Bi": 0.49}, "mean_basin_volumes_Å3": {"Ag": 21.4, "Au": 23.7, "Bi": 27.5}}, "structure": {"cell": {"a": 6.622}, "sites": [["Ag", "4a", 0, 0, 0], ["Au", "4c", 0.25, 0.25, 0.25], ["Bi", "4b", 0.5, 0.5, 0.5]], "relaxed_in": "r²SCAN", "starting_structure": "a calculated one from the Alexandria database"}, "ground_state": {"method": "r²SCAN", "program": "our DFT code", "energy_above_hull_meV_per_atom": 71, "magnetic_order": "none"}, "run_times": {"this_property": ["Our DFT code, r²SCAN single point with Bader charges (3 atoms, 14×14×14 k-mesh): 14 s on 4 vCPUs (Intel Xeon)."]}}